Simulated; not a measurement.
{"formula": "CsTiPS5", "space_group": "P-1", "property": "orbital make-up of the electronic states", "method": {"name": "r²SCAN+rVV10, with Löwdin's projections of the states", "program": "our DFT code", "known_error": "In our tests on 61 crystals, our DFT code and VASP agreed within 0.05 eV on a centre and 1 point on a share nine times in ten, but another choice of orbitals often changes a share by 10 to 60% of itself, and typically moves a centre by 0.1 eV, or by 0.3 for an early metal's d and 0.7 for a metal's p."}, "notes": ["Our DFT code projects the states on free atoms' orbitals, made orthogonal by Löwdin's method, and our own script averages over energy, so counts and shares are approximate.", "A shell's centre is the mean energy of the middle 80% of its filled states, over all its element's atoms, and its marks are the means around their 10% and 90% points. Its count includes its share of the bonds, so a formally empty shell has one too.", "Energies are from the valence-band top, and states are counted down to −17 eV. A shell may have gaps between its marks, so its centre is a mean and needn't be a level. Weight in a distant band can pull a mark far out, and the centre too.", "The shares of the highest filled and the lowest empty state are means over any states that are degenerate with them. Those within 0.3 eV can differ, since a flatter band nearby can outweigh that state.", "The rest of the states lies in shells that aren't named, such as most elements' outer s, or in no orbital, as between the atoms. Most metals' empty p shells aren't projected on, so their neighbours' counts and shares take in part of that weight.", "The empty d shell of Cs isn't projected on, so the other atoms' shares take in part of that weight.", "These states are calculated without spin–orbit coupling, which would split Cs 5p.", "The remaining notes are on the crystal's structure and ground state.", "The gap in r²SCAN+rVV10 is typically 20 to 30% too narrow, by our tests."], "values": {"filled_shells": {"Cs 5p": {"electrons_per_atom": 6.0, "centre_eV": -7.25, "lower_mark_eV": -7.7, "upper_mark_eV": -6.8}, "Ti 3d": {"electrons_per_atom": 2.6, "centre_eV": -2.35, "lower_mark_eV": null, "upper_mark_eV": -0.9}, "P 3p": {"electrons_per_atom": 2.8, "centre_eV": null, "lower_mark_eV": null, "upper_mark_eV": -3.9}, "S 3p": {"electrons_per_atom": 4.6, "centre_eV": -2.1, "lower_mark_eV": -5.2, "upper_mark_eV": -0.4}}, "shares_within_0.3_eV_of_the_valence_band_top_percent": {"S 3p": 95, "Ti 3d": 3, "the rest": 2}, "shares_within_0.3_eV_of_the_conduction_band_bottom_percent": {"Ti 3d": 82, "S 3p": 13, "the rest": 5}, "shares_of_the_highest_filled_state_percent": {"S 3p": 98, "the rest": 1}, "shares_of_the_lowest_empty_state_percent": {"Ti 3d": 84, "S 3p": 10, "the rest": 6}}, "structure": {"cell": {"a": 6.758, "b": 7.177, "c": 9.089, "alpha": 104.28, "beta": 99.49, "gamma": 92.64}, "sites": [["Cs", "2i", 0.2368, 0.1782, 0.4969], ["Ti", "2i", 0.0003, 0.778, 0.999], ["P", "2i", 0.212, 0.5944, 0.268], ["S", "2i", 0.0917, 0.452, 0.8332], ["S", "2i", 0.1519, 0.9678, 0.8706], ["S", "2i", 0.2611, 0.673, 0.4963], ["S", "2i", 0.321, 0.3382, 0.1718], ["S", "2i", 0.3229, 0.7992, 0.1716]], "relaxed_in": "r²SCAN+rVV10", "starting_structure": "a calculated one from the Open Quantum Materials Database"}, "ground_state": {"method": "r²SCAN+rVV10", "program": "our DFT code", "energy_above_hull_meV_per_atom": 0, "magnetic_order": "none"}, "notes_on_the_results": {"notes": ["Part of P 3p lies far down, among the s bands, which pull its lower mark down to −12.7 eV, and can pull its centre too, which comes out at −7.54 eV, so neither is given as a value.", "Part of Ti 3d lies far down, among the s bands, which pull its lower mark down to −7.4 eV, so that isn't given as a value.", "The highest energy at which Cs 5p holds most of the states is −6.88 eV, and the next band begins 1.80 eV above that."]}, "run_times": {"this_property": ["Our DFT code, r²SCAN+rVV10 single point with density of states (16 atoms, 48 k-points, 504-point k-mesh for the density of states): 98 s on 16 vCPUs (Intel Xeon)."]}}